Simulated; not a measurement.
{"formula": "TlS", "space_group": "R-3m", "property": "band gap", "method": {"name": "HSE06, without phonons or spin–orbit coupling, but for the values that name the coupling", "program": "dft", "known_error": "In our tests HSE06 closed several narrow gaps, of up to 0.3 eV, and an optical one of 0.75 eV. A zero can also be false where the real crystal has a lower symmetry."}, "notes": ["The calculation keeps the crystal's symmetry, so it could miss a gap that needs orbitals or charges to order, or atoms to pair."], "structure": {"cell": {"a": 3.974, "c": 21.677}, "sites": [["Tl", "3a", 0, 0, 0], ["Tl", "3b", 0, 0, 0.5], ["S", "6c", 0, 0, 0.2359]], "relaxed_in": "r²SCAN+rVV10", "starting_structure": "a calculated one from the Materials Project"}, "values": {"band_gap_eV": 0.0, "band_gap_with_spin_orbit_eV": 0.0}, "measured": ["Measured: optical gap 1.0 eV (TlS II, α-NaFeO2 type, 298 K, metastable high-pressure phase, measured at ambient pressure; approximate, ±0.1 eV, optical absorption).", "Measured: optical gap 1.0 eV (α-NaFeO2 type, normal conditions, approximate, optical absorption)."], "ground_state": {"method": "r²SCAN+rVV10", "program": "dft", "energy_above_hull_meV_per_atom": 3, "band_gap_eV": 0.0, "band_gap_with_spin_orbit_eV": 0.0, "magnetic_order": "none"}, "notes_on_the_results": {"notes": ["The bands touch, cross or nearly do, so any gap is under 0.05 eV.", "The band edges aren't followed once the gap has closed, so how far the bands overlap or have crossed is unknown.", "When HSE06 is made self-consistent with spin–orbit coupling, any gap is still under 0.05 eV."]}, "run_times": {"this_property": ["HSE06 single point with band energies (4 atoms, 196 k-points, bands at 3 k-points): 15 s on 16 vCPUs (AMD EPYC).", "HSE06+SOC single point with band energies (4 atoms, 196 k-points, bands at 2 k-points): 85 s on 16 vCPUs (AMD EPYC).", "Together these used 27 vCPU-minutes."]}}